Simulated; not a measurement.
{"subject": "A step of wet etching: the Si–O bond of Si(OH)₂–O in the ring Si(OH)₂O(Si(OH)₂O)₃, attacked in water by H₃O⁺ (hydrolysis), with 3 further water molecules", "context": "The cluster is a free molecule that stands for one site of SiO₂, with no lattice to hold it. The etchant is met in acid baths. Clusters and etchants are crossed systematically, so this needn't be a workable etch, and one step's rate isn't a film's etch rate.", "cluster_smiles": "O[Si]1(O)O[Si](O)(O)O[Si:1](O)(O)[O:2][Si](O)(O)O1", "etchant_smiles": "[OH3+:3]", "numbered_atoms": "1 is the centre, 2 leaves it, and 3 or an atom like it attacks. Protons on N, O, S and halogens are free to move, so the names are of the starting forms.", "total_charge": 1, "method": {"search": "A learned potential (OrbMol-v2), with a correction for the solvent that we fitted to DFT, searched at random for the complexes, intermediates and saddles, with protons passing directly or by way of the other molecules. It kept only paths on which the named etchant breaks the named bond, though a water may bind the centre too, and which leave the cluster's other bonds whole. So an attack by another of the molecules, on another bond or on a capping group may be faster. Most of that search ran on a quicker network that we taught to copy the potential, which then refined the lowest. All structures are closed shells, so no path by way of radicals, or of the solid's own electrons and holes, was searched.", "structures_and_vibrations": "B3LYP-D4 in PySCF, in a C-PCM continuum of water with SMD's radii (but at least 2 Å for metals), then converged the lowest candidates, followed each saddle downhill to both its ends by relaxations in short steps, and gave the vibrations, by differences of its forces. Its basis is def2-SVP on H to F, and def2-TZVP on heavier atoms without the main groups' f functions, with diffuse functions on N, chalcogens and halogens. Every structure, vibration and energy here is from DFT or beyond. ", "energies": "Final energies are single points by PySCF, in the def2-TZVPD basis with density fitting, in SMD's continuum of water at 25 °C, with SMD18's radii for Br and I and at least 2 Å for each metal. Elements past Kr have def2's scalar-relativistic core potentials, and there is no other relativity, no spin–orbit coupling and no counterpoise correction. The second continuum is C-PCM, with 1.2 times the van der Waals radii (1.32 Å for H, and at least 2.4 Å for metals) and no surface tensions. The values in a vacuum are on the same structures. There most ions with two or more negative charges don't bind their last electrons, which only the basis holds in. CCSD(T) is a composite estimate of its basis limit in a vacuum, with ωB97M-V's solvation energy added: Hartree–Fock in quadruple zeta, MP2's correlation extrapolated from triple and quadruple zeta (both by PySCF), and Psi4's DLPNO-CCSD(T) less its local MP2 in triple zeta, with its normal cut-offs, but for a tight one on pairs and looser ones on triples. The bases are jun-cc-pV(n+d)Z for H, B to F and Al to Cl, cc-pwCVnZ for the d block, and aug-cc-pwCVnZ less its highest diffuse shell for the heavier p block, with core potentials from Cu on. The d block's outer cores and the heavier p block's d shells are correlated, and other cores are frozen. On 14 small reactions of ours, the local approximation was 0.014 eV (0.6% of their mean size) from canonical CCSD(T) on average, and at most 0.04 eV (3%), and bound every complex a little too weakly.", "charges_and_bond_orders": "Charges, Wiberg's bond orders (both in intrinsic atomic orbitals) and frontier levels are ωB97M-V's in SMD. Atoms are numbered by their lines in that point's own structure, and angles are in degrees.", "free_energies": "A free energy adds to each method's energy the zero-point and thermal terms of a rigid rotor and harmonic oscillator, with Grimme's free-rotor entropy for soft modes, at 1 mol/L. Each state is the lowest arrangement that was found for it, with no symmetry number or entropy of conformers, so values are for one bond. Changes of conformer and of hydrogen bonds, the moves of protons away from an intermediate's centre or within the reactants' and products' complexes, and a metal's uptake of water are all taken to be fast.", "barriers_and_rates": "The barrier is the largest rise in free energy along the path, from the separate reactants, their complex, or any intermediate that is reached before that rise's top. B3LYP-D4, with estimated thermal terms, judges which minima off the path are so reached. But where such a minimum seemed deep enough to raise the barrier, and its way in lay within about 30 kJ/mol of that top, ωB97M-V at 25 °C settles it for all methods. Every method's barrier is along the path that is lowest by ωB97M-V, which needn't be its own lowest. Rates are Eyring's, with no tunnelling or recrossing. The continuum is that of pure water at 25 °C at every temperature, which is a rough stand-in for a hot or concentrated bath, and its own entropy is counted in the energy. Bringing molecules together costs a gas's entropy here, so a barrier from the separate reactants probably grows too fast with temperature, by roughly 15 kJ/mol in 100 K, and these rates give no reliable activation energy."}, "known_errors": "These calculations missed their check against measurements, in every method. On 31 measured rates of molecules in water, ωB97M-V's barriers are 13 kJ/mol (17%) off on average, which is over a hundredfold in rate. It orders 49 of 53 clearly different pairs of molecules' rates rightly, but its differences are about as far off as the measured ones are large. Against 19 etch rates of Si, Ge and their compounds, each taken as one site's barrier, it's 27 kJ/mol (30%) off, and orders only 16 of 21 clear pairs rightly, so it doesn't predict selectivities. Its 22 activation energies are 30 kJ/mol (51%) too low on average. No molecule tested an oxidation, fluoride's attack on Si, or any bond of Si or Ge but Si–O, and nothing tested HfO₂, ZrO₂, a low-k film or any III–V compound but AlN. For Si–O bonds, ωB97M-V's barriers are 13 kJ/mol (19%) too high on average for four methylsiloxanes with H₃O⁺ and OH⁻, but 30 (30%) too low against six etch rates of silica. H₃O⁺ has to stay beside the bond, and one of its own few waters attacks, so its barrier is probably higher than in a bath. Water's own path also runs in such a bath, so a barrier above water's doesn't mean that this etchant slows the step. In our own tests, three new searches in place of the one, with an earlier and less thorough way of following them up, moved 102 barriers by 4 kJ/mol (6%) on average, 13 of them by over 10, and by at most 26. Converging and vibrating the structures again in a triple-zeta basis on every atom moved 21 smaller cases' barriers by 1.2 kJ/mol (1.4%) on average, and by at most 4. The forces leave out the grid's response. Adding it, on a finer grid, moved 34 structures' free energies by 0.3 kJ/mol on average (0.4% of a typical barrier), and by at most 3.", "separate_reactants": {"about": "The zero of every level is the cluster alone at 1 mol/L, and the etchant together with its waters at 1 mol/L, each in the continuum.", "cluster": {"centre": "Si9", "centre's_charge": 1.97, "centre's_neighbours": [{"atoms": "Si9–O12", "group": "O(Si), which leaves", "length_ang": 1.638, "bond_order": 0.69, "charge": -1.02, "hydrogen_bonds_accepted": 0}, {"atoms": "Si9–O8", "group": "O(Si)", "length_ang": 1.635, "bond_order": 0.7, "charge": -1.02, "hydrogen_bonds_accepted": 0, "angle_from_the_leaving_atom": 107}, {"atoms": "Si9–O10", "group": "OH", "length_ang": 1.62, "bond_order": 0.79, "charge": -0.9, "hydrogen_bonds_accepted": 0, "angle_from_the_leaving_atom": 112}, {"atoms": "Si9–O11", "group": "OH", "length_ang": 1.625, "bond_order": 0.77, "charge": -0.91, "hydrogen_bonds_accepted": 0, "angle_from_the_leaving_atom": 111}], "highest_filled_eV": -11.429, "lowest_empty_eV": 0.392}, "etchant_with_its_waters": {"molecules": "H₃O⁺ + 3 H₂O", "highest_filled_eV": -12.24, "imaginary_modes_counted_as_real_per_cm": ["30i"]}}, "mechanism": "associative: the centre takes a new group, and the bond breaks afterwards", "lowest_path_found": [{"point": "the reactants' complex", "molecules": "Si₄H₈O₁₂ + H₃O⁺ + 3 H₂O", "free_energy_at_25_C_kJ_per_mol": {"PBE0-D3(BJ)": 7.0}, "energy_without_thermal_terms_by_ωB97M-V_kJ_per_mol": -62.5, "centre": "Si9", "centre's_charge": 1.97, "centre's_neighbours": [{"atoms": "Si9–O12", "group": "O(Si), which leaves", "length_ang": 1.621, "bond_order": 0.71, "charge": -1.01, "hydrogen_bonds_accepted": 0}, {"atoms": "Si9–O8", "group": "O(Si)", "length_ang": 1.628, "bond_order": 0.71, "charge": -1.02, "hydrogen_bonds_accepted": 0, "angle_from_the_leaving_atom": 110}, {"atoms": "Si9–O10", "group": "OH", "length_ang": 1.626, "bond_order": 0.77, "charge": -0.91, "hydrogen_bonds_accepted": 0, "angle_from_the_leaving_atom": 105}, {"atoms": "Si9–O11", "group": "OH", "length_ang": 1.631, "bond_order": 0.76, "charge": -0.91, "hydrogen_bonds_accepted": 1, "angle_from_the_leaving_atom": 111}]}, {"point": "saddle 1", "what": "Between the two ends of its descents, Si9–O18 forms.", "unstable_mode_per_cm": "125i", "that_mode_mostly_changes": ["Si9–O18"], "free_energy_at_25_C_kJ_per_mol": {"ωB97M-V": 65.8, "PBE0-D3(BJ)": 65.0, "r²SCAN-D4": 62.4, "LC-ωPBE-D3(BJ)": 69.6, "ωB97M-V in C-PCM": 66.3}, "energy_without_thermal_terms_by_ωB97M-V_kJ_per_mol": -15.1, "note": "By ωB97M-V, with the thermal terms, it lies under a neighbouring minimum, and so is no barrier from that side.", "centre": "Si9", "centre's_charge": 1.92, "centre's_neighbours": [{"atoms": "Si9–O12", "group": "O(Si), which leaves", "length_ang": 1.673, "bond_order": 0.65, "charge": -1.02, "hydrogen_bonds_accepted": 0}, {"atoms": "Si9–O8", "group": "O(Si)", "length_ang": 1.639, "bond_order": 0.68, "charge": -1.01, "hydrogen_bonds_accepted": 0, "angle_from_the_leaving_atom": 102}, {"atoms": "Si9–O10", "group": "OH", "length_ang": 1.665, "bond_order": 0.69, "charge": -0.85, "hydrogen_bonds_accepted": 1, "angle_from_the_leaving_atom": 99}, {"atoms": "Si9–O11", "group": "OH", "length_ang": 1.64, "bond_order": 0.77, "charge": -0.9, "hydrogen_bonds_accepted": 0, "angle_from_the_leaving_atom": 101}, {"atoms": "Si9–O18", "group": "OH₂", "length_ang": 2.276, "bond_order": 0.21, "charge": -0.72, "hydrogen_bonds_accepted": 0, "angle_from_the_leaving_atom": 178}]}, {"point": "intermediate 1", "what": "an adduct", "molecules": "Si₄H₁₀O₁₃ + H₃O⁺ + 2 H₂O", "free_energy_at_25_C_kJ_per_mol": {"ωB97M-V": 71.0, "PBE0-D3(BJ)": 68.1, "r²SCAN-D4": 64.1, "LC-ωPBE-D3(BJ)": 73.2, "ωB97M-V in C-PCM": 78.1}, "energy_without_thermal_terms_by_ωB97M-V_kJ_per_mol": -16.7, "centre": "Si9", "centre's_charge": 1.9, "centre's_neighbours": [{"atoms": "Si9–O12", "group": "O(Si), which leaves", "length_ang": 1.639, "bond_order": 0.69, "charge": -1.02, "hydrogen_bonds_accepted": 0}, {"atoms": "Si9–O8", "group": "O(Si)", "length_ang": 1.648, "bond_order": 0.68, "charge": -1.01, "hydrogen_bonds_accepted": 0, "angle_from_the_leaving_atom": 116}, {"atoms": "Si9–O10", "group": "OH", "length_ang": 1.773, "bond_order": 0.54, "charge": -0.81, "hydrogen_bonds_accepted": 2, "angle_from_the_leaving_atom": 92}, {"atoms": "Si9–O11", "group": "OH", "length_ang": 1.649, "bond_order": 0.76, "charge": -0.9, "hydrogen_bonds_accepted": 0, "angle_from_the_leaving_atom": 123}, {"atoms": "Si9–O20", "group": "OH₂", "length_ang": 1.98, "bond_order": 0.35, "charge": -0.69, "hydrogen_bonds_accepted": 0, "angle_from_the_leaving_atom": 86}]}, {"point": "saddle 2", "what": "Between the two ends of its descents, H31 moves from O18 to O12.", "unstable_mode_per_cm": "560i", "that_mode_mostly_changes": ["O12–H31", "O18–H31"], "free_energy_at_25_C_kJ_per_mol": {"ωB97M-V": 77.9, "PBE0-D3(BJ)": 76.5, "r²SCAN-D4": 70.7, "LC-ωPBE-D3(BJ)": 79.0, "ωB97M-V in C-PCM": 76.9}, "energy_without_thermal_terms_by_ωB97M-V_kJ_per_mol": 2.0, "note": "By ωB97M-V, with the thermal terms, it lies under a neighbouring minimum, and so is no barrier from that side.", "centre": "Si9", "centre's_charge": 1.89, "centre's_neighbours": [{"atoms": "Si9–O12", "group": "O(Si), which leaves", "length_ang": 1.842, "bond_order": 0.45, "charge": -0.92, "hydrogen_bonds_accepted": 1}, {"atoms": "Si9–O8", "group": "O(Si)", "length_ang": 1.645, "bond_order": 0.67, "charge": -1.02, "hydrogen_bonds_accepted": 0, "angle_from_the_leaving_atom": 92}, {"atoms": "Si9–O10", "group": "OH", "length_ang": 1.642, "bond_order": 0.77, "charge": -0.9, "hydrogen_bonds_accepted": 0, "angle_from_the_leaving_atom": 93}, {"atoms": "Si9–O11", "group": "OH", "length_ang": 1.64, "bond_order": 0.74, "charge": -0.91, "hydrogen_bonds_accepted": 0, "angle_from_the_leaving_atom": 90}, {"atoms": "Si9–O17", "group": "OH₂", "length_ang": 1.916, "bond_order": 0.39, "charge": -0.69, "hydrogen_bonds_accepted": 0, "angle_from_the_leaving_atom": 177}], "other_changing_bonds": [{"atoms": "O12–H31", "length_ang": 1.221, "bond_order": 0.4}, {"atoms": "O18–H31", "length_ang": 1.199, "bond_order": 0.43}]}, {"point": "intermediate 2", "what": "an adduct", "molecules": "Si₄H₁₁O₁₃⁺ + 3 H₂O", "free_energy_at_25_C_kJ_per_mol": {"ωB97M-V": 79.5, "PBE0-D3(BJ)": 80.2, "r²SCAN-D4": 76.0, "LC-ωPBE-D3(BJ)": 82.2, "ωB97M-V in C-PCM": 75.7}, "energy_without_thermal_terms_by_ωB97M-V_kJ_per_mol": -1.3, "centre": "Si9", "centre's_charge": 1.9, "centre's_neighbours": [{"atoms": "Si9–O12", "group": "OH(Si), which leaves", "length_ang": 1.921, "bond_order": 0.38, "charge": -0.85, "hydrogen_bonds_accepted": 0}, {"atoms": "Si9–O8", "group": "O(Si)", "length_ang": 1.638, "bond_order": 0.68, "charge": -1.01, "hydrogen_bonds_accepted": 0, "angle_from_the_leaving_atom": 90}, {"atoms": "Si9–O10", "group": "OH", "length_ang": 1.636, "bond_order": 0.74, "charge": -0.91, "hydrogen_bonds_accepted": 0, "angle_from_the_leaving_atom": 87}, {"atoms": "Si9–O11", "group": "OH", "length_ang": 1.635, "bond_order": 0.78, "charge": -0.89, "hydrogen_bonds_accepted": 0, "angle_from_the_leaving_atom": 91}, {"atoms": "Si9–O17", "group": "OH₂", "length_ang": 1.866, "bond_order": 0.42, "charge": -0.68, "hydrogen_bonds_accepted": 0, "angle_from_the_leaving_atom": 178}]}, {"point": "saddle 3", "what": "Between the two ends of its descents, Si9–O12 breaks and H29 moves from O17 to O19.", "unstable_mode_per_cm": "139i", "that_mode_mostly_changes": ["Si9–O12"], "free_energy_at_25_C_kJ_per_mol": {"ωB97M-V": 83.0, "PBE0-D3(BJ)": 84.1, "r²SCAN-D4": 81.1, "LC-ωPBE-D3(BJ)": 87.9, "ωB97M-V in C-PCM": 81.9}, "energy_without_thermal_terms_by_ωB97M-V_kJ_per_mol": 5.0, "centre": "Si9", "centre's_charge": 1.93, "centre's_neighbours": [{"atoms": "Si9–O12", "group": "OH(Si), which leaves", "length_ang": 2.249, "bond_order": 0.22, "charge": -0.86, "hydrogen_bonds_accepted": 0}, {"atoms": "Si9–O8", "group": "O(Si)", "length_ang": 1.615, "bond_order": 0.72, "charge": -1.01, "hydrogen_bonds_accepted": 0, "angle_from_the_leaving_atom": 85}, {"atoms": "Si9–O10", "group": "OH", "length_ang": 1.62, "bond_order": 0.8, "charge": -0.89, "hydrogen_bonds_accepted": 0, "angle_from_the_leaving_atom": 85}, {"atoms": "Si9–O11", "group": "OH", "length_ang": 1.623, "bond_order": 0.77, "charge": -0.9, "hydrogen_bonds_accepted": 1, "angle_from_the_leaving_atom": 83}, {"atoms": "Si9–O17", "group": "OH₂", "length_ang": 1.793, "bond_order": 0.48, "charge": -0.69, "hydrogen_bonds_accepted": 0, "angle_from_the_leaving_atom": 176}], "other_changing_bonds": [{"atoms": "O17–H29", "length_ang": 1.042, "bond_order": 0.61}, {"atoms": "O19–H29", "length_ang": 1.499, "bond_order": 0.2}]}, {"point": "the products' complex", "molecules": "Si₄H₁₀O₁₃ + H₃O⁺ + 2 H₂O", "energy_without_thermal_terms_by_ωB97M-V_kJ_per_mol": -34.3, "centre": "Si9", "centre's_charge": 1.97, "centre's_neighbours": [{"atoms": "Si9–O12", "group": "OH(Si), which leaves", "length_ang": 6.134, "bond_order": 0, "charge": -0.91, "hydrogen_bonds_accepted": 0}, {"atoms": "Si9–O8", "group": "O(Si)", "length_ang": 1.616, "bond_order": 0.72, "charge": -1.02, "hydrogen_bonds_accepted": 0}, {"atoms": "Si9–O10", "group": "OH", "length_ang": 1.63, "bond_order": 0.77, "charge": -0.91, "hydrogen_bonds_accepted": 0}, {"atoms": "Si9–O11", "group": "OH", "length_ang": 1.645, "bond_order": 0.72, "charge": -0.88, "hydrogen_bonds_accepted": 1}, {"atoms": "Si9–O19", "group": "OH", "length_ang": 1.627, "bond_order": 0.75, "charge": -0.9, "hydrogen_bonds_accepted": 1}]}], "barrier": {"range_over_the_methods_kJ_per_mol": 6.8, "that_range_as_percent_of_ωB97M-V's_barrier": 8, "by_ωB97M-V_it_runs": "from the separate reactants to saddle 3", "its_parts_by_ωB97M-V_kJ_per_mol": {"energy_in_a_vacuum": -20.6, "the_continuum": 25.6, "zero_point_energy": 14.5, "thermal_enthalpy": -6.2, "minus_T_times_entropy": 69.7}, "the_same_rise_by_the_structures'_B3LYP-D4_kJ_per_mol": 75.1}, "rates": [{"celsius": 25, "barrier_by_ωB97M-V_kJ_per_mol": 83.0, "log10_of_the_rate_per_second_with_1_mol_per_L_of_etchant": {"ωB97M-V": -1.7, "PBE0-D3(BJ)": -1.9, "r²SCAN-D4": -1.4, "LC-ωPBE-D3(BJ)": -2.6, "ωB97M-V in C-PCM": -1.6}, "log10_of_the_dilute_rate_constant_from_the_separate_reactants_by_ωB97M-V_L_per_mol_s": -1.7}, {"celsius": 80, "barrier_by_ωB97M-V_kJ_per_mol": 95.3, "log10_of_the_rate_per_second_with_1_mol_per_L_of_etchant": {"ωB97M-V": -1.2, "PBE0-D3(BJ)": -1.4, "r²SCAN-D4": -0.9, "LC-ωPBE-D3(BJ)": -2.0, "ωB97M-V in C-PCM": -1.1}}, {"celsius": 160, "barrier_by_ωB97M-V_kJ_per_mol": 113.1, "log10_of_the_rate_per_second_with_1_mol_per_L_of_etchant": {"ωB97M-V": -0.7, "PBE0-D3(BJ)": -0.8, "r²SCAN-D4": -0.4, "LC-ωPBE-D3(BJ)": -1.3, "ωB97M-V in C-PCM": -0.6}}], "another_path": {"mechanism": "associative: the centre takes a new group, and the bond breaks afterwards", "points": ["the reactants' complex", "saddle 1", "intermediate 1", {"point": "saddle 4", "what": "Between the two ends of its descents, Si9–O12 breaks, H31 moves from O18 to O12 and H35 moves from O19 to O20.", "unstable_mode_per_cm": "598i", "that_mode_mostly_changes": ["O18–H31", "O12–H31"], "free_energy_at_25_C_kJ_per_mol": {"ωB97M-V": 89.0, "PBE0-D3(BJ)": 83.2, "r²SCAN-D4": 76.7, "LC-ωPBE-D3(BJ)": 88.2, "ωB97M-V in C-PCM": 86.1}, "energy_without_thermal_terms_by_ωB97M-V_kJ_per_mol": 11.6, "centre": "Si9", "centre's_charge": 1.9, "centre's_neighbours": [{"atoms": "Si9–O12", "group": "OH(Si), which leaves", "length_ang": 1.894, "bond_order": 0.42, "charge": -0.91, "hydrogen_bonds_accepted": 0}, {"atoms": "Si9–O8", "group": "O(Si)", "length_ang": 1.637, "bond_order": 0.68, "charge": -1.02, "hydrogen_bonds_accepted": 0, "angle_from_the_leaving_atom": 90}, {"atoms": "Si9–O10", "group": "OH", "length_ang": 1.651, "bond_order": 0.73, "charge": -0.88, "hydrogen_bonds_accepted": 1, "angle_from_the_leaving_atom": 94}, {"atoms": "Si9–O11", "group": "OH", "length_ang": 1.64, "bond_order": 0.77, "charge": -0.9, "hydrogen_bonds_accepted": 0, "angle_from_the_leaving_atom": 91}, {"atoms": "Si9–O19", "group": "OH₂", "length_ang": 1.859, "bond_order": 0.42, "charge": -0.69, "hydrogen_bonds_accepted": 0, "angle_from_the_leaving_atom": 176}], "other_changing_bonds": [{"atoms": "O12–H31", "length_ang": 1.193, "bond_order": 0.43}, {"atoms": "O18–H31", "length_ang": 1.231, "bond_order": 0.4}, {"atoms": "O19–H35", "length_ang": 1.037, "bond_order": 0.63}, {"atoms": "O20–H35", "length_ang": 1.521, "bond_order": 0.2}]}, "the products' complex"], "barrier_at_25_C_kJ_per_mol": {"ωB97M-V": 89.0, "PBE0-D3(BJ)": 83.2, "r²SCAN-D4": 76.7, "LC-ωPBE-D3(BJ)": 88.2, "ωB97M-V in C-PCM": 86.1}}, "net_reaction": {"about": "That bond's reaction with the neutral reagent, between separate molecules in the continuum with no explicit water, each at 1 mol/L but for water, which is pure. Against eight measured equilibria, ωB97M-V's net reactions are 28 kJ/mol (109%) too favourable for the four in which HF replaces a borate's OH, and 6 (47%) off on average for the rest.", "smiles": "O + O[Si]1(O)O[Si](O)(O)O[Si](O)(O)O[Si](O)(O)O1 >> O[Si](O)(O)O[Si](O)(O)O[Si](O)(O)O[Si](O)(O)O", "free_energy_at_25_C_kJ_per_mol": {"ωB97M-V": 18.2, "PBE0-D3(BJ)": 13.9, "r²SCAN-D4": 12.4, "LC-ωPBE-D3(BJ)": 20.3, "CCSD(T)": 18.5, "ωB97M-V in C-PCM": 16.5}, "energy_without_thermal_terms_by_ωB97M-V_kJ_per_mol": -14.0}, "other_saddles_or_held_points": {"about": "These are the structures' own B3LYP-D4 energies, with no thermal terms, above the reactants' complex. None is on the paths above.", "list": [{"between": ["the reactants' complex", "an adduct"], "is_a_saddle": true, "energy_kJ_per_mol": 63.5, "changing_bonds_ang": ["Si–O 2.25", "O–H 1.44", "O–H 1.06"]}, {"between": ["the reactants' complex", "intermediate 2"], "is_a_saddle": true, "energy_kJ_per_mol": 83.0, "changing_bonds_ang": ["Si–O 1.97", "O–H 1.20", "O–H 1.22"]}, {"between": ["the reactants' complex", "the products' complex"], "is_a_saddle": true, "energy_kJ_per_mol": 106.2, "changing_bonds_ang": ["Si–O 2.25", "O–H 1.03", "O–H 1.52", "O–H 1.09", "O–H 1.36"]}]}, "starts_in_the_search": 10477, "series": ["Rings of O and Si(OH)₂, in which what changes is the ring's size", "Si(OH)₂–O in the ring Si(OH)₂O(Si(OH)₂O)₃ with each etchant"], "structures_ang": {"the separate cluster": ["O -1.624 3.190 -0.318", "Si -1.200 1.639 -0.131", "O -2.558 0.746 0.064", "O -0.313 1.378 1.206", "Si 0.744 0.370 1.949", "O 0.744 0.595 3.554", "O 2.270 0.676 1.484", "O 0.301 -1.152 1.548", "Si -0.327 -2.067 0.347", "O 0.066 -3.630 0.513", "O -1.952 -2.040 0.380", "O 0.244 -1.449 -1.058", "Si 0.665 -0.096 -1.854", "O 2.193 0.225 -1.349", "O 0.527 -0.235 -3.463", "O -0.345 1.110 -1.422", "H -0.971 3.853 -0.590", "H -3.277 0.826 -0.582", "H -0.074 0.477 4.060", "H 2.463 0.553 0.531", "H 0.997 -3.896 0.552", "H -2.369 -1.156 0.315", "H 2.697 0.932 -1.783", "H 1.099 -0.848 -3.950"], "the reactants' complex": ["O 1.619 -1.233 -1.158", "Si 2.171 0.194 -0.564", "O 3.670 0.564 -1.067", "O 1.228 1.410 -1.086", "Si -0.295 1.881 -1.434", "O -0.988 0.822 -2.463", "O -0.297 3.341 -2.146", "O -1.168 1.911 -0.065", "Si -1.477 1.384 1.444", "O -2.175 2.544 2.346", "O -2.421 0.056 1.362", "O -0.085 1.052 2.204", "Si 1.382 0.423 2.459", "O 1.108 -0.933 3.337", "O 2.383 1.464 3.206", "O 2.096 0.060 1.049", "O -0.509 -2.528 -0.254", "O 0.699 -0.914 -3.680", "O -2.457 -1.054 -1.123", "O -1.044 -2.303 2.201", "H 1.384 -1.241 -2.124", "H 4.414 -0.012 -0.838", "H -0.403 0.236 -3.010", "H 0.000 4.122 -1.654", "H -3.071 2.840 2.126", "H -2.563 -0.350 0.469", "H 1.855 -1.453 3.673", "H 2.179 1.768 4.103", "H -1.282 -2.009 -0.665", "H 0.336 -2.049 -0.516", "H -0.649 -2.462 0.783", "H 0.272 -1.674 -4.108", "H 1.314 -0.555 -4.342", "H -2.066 -0.378 -1.729", "H -3.227 -1.434 -1.573", "H -1.657 -1.540 2.130", "H -0.275 -1.952 2.704"], "saddle 1": ["O 2.750 0.268 -1.152", "Si 1.620 1.404 -1.488", "O 2.280 2.824 -1.924", "O 0.744 1.504 -0.118", "Si -0.740 1.595 0.537", "O -1.500 2.777 -0.304", "O -0.668 1.871 2.143", "O -1.517 0.189 0.378", "Si -1.553 -1.245 -0.412", "O -0.253 -2.228 -0.068", "O -3.018 -1.937 -0.665", "O -1.148 -0.803 -1.974", "Si -0.849 0.378 -3.034", "O -0.942 -0.151 -4.568", "O -1.938 1.591 -2.960", "O 0.649 0.973 -2.713", "O 3.206 -0.430 1.462", "O -2.131 -1.912 1.686", "O 1.220 -1.864 2.077", "O -0.495 -0.539 3.479", "H -2.045 -2.865 1.844", "H 2.979 3.216 -1.378", "H -2.364 3.105 -0.009", "H -0.259 2.679 2.490", "H 0.341 -2.364 -0.824", "H -3.281 -1.952 -1.598", "H -0.509 -0.980 -4.818", "H -1.916 2.165 -2.170", "H 4.047 -0.907 1.546", "H 3.125 -0.192 0.508", "H -0.497 -0.549 4.449", "H 2.046 -1.282 1.821", "H -1.610 -1.476 2.397", "H 0.623 -1.324 2.699", "H 0.676 -2.033 1.244", "H -0.541 0.402 3.196", "H 3.468 0.095 -1.781"], "intermediate 1": ["O 0.322 -2.638 0.206", "Si 1.333 -1.610 0.981", "O 2.561 -2.542 1.483", "O 0.562 -0.897 2.230", "Si -0.293 0.434 2.640", "O -1.138 0.149 3.999", "O 0.705 1.701 2.938", "O -1.235 0.888 1.412", "Si -1.494 0.913 -0.216", "O -1.777 -0.829 -0.385", "O -2.980 1.376 -0.761", "O -0.162 0.850 -1.169", "Si 1.429 0.535 -1.290", "O 1.787 -0.186 -2.701", "O 2.302 1.904 -1.243", "O 1.831 -0.434 -0.028", "O -1.656 -1.763 -2.698", "O 1.216 3.380 0.803", "O 0.691 -2.754 -2.574", "O -1.192 2.870 -0.179", "H -0.539 -2.215 -0.011", "H 3.344 -2.145 1.894", "H -1.702 -0.638 4.061", "H 1.376 1.631 3.635", "H -2.526 -1.181 0.120", "H -3.587 0.655 -0.983", "H 1.491 -1.118 -2.802", "H 2.052 2.536 -0.528", "H -0.737 -2.229 -2.731", "H -1.766 -1.374 -1.716", "H -2.346 -2.435 -2.846", "H 1.174 2.877 1.649", "H 1.467 4.288 1.031", "H 0.733 -2.996 -1.622", "H 0.936 -3.544 -3.080", "H -0.307 3.159 0.194", "H -1.873 3.380 0.290"], "saddle 2": ["O -1.711 2.591 -0.734", "Si -0.099 2.509 -0.646", "O 0.397 4.055 -0.772", "O 0.382 1.859 0.773", "Si 0.792 0.616 1.724", "O -0.013 0.709 3.144", "O 2.424 0.540 1.892", "O 0.379 -0.804 1.091", "Si -0.107 -1.617 -0.254", "O 0.401 -3.157 -0.514", "O -1.217 -0.906 -1.230", "O 1.254 -0.900 -1.269", "Si 1.079 0.228 -2.479", "O 2.542 0.551 -3.113", "O 0.110 -0.335 -3.661", "O 0.561 1.623 -1.844", "O -1.447 -2.387 0.878", "O 3.388 -0.996 -0.140", "O -2.455 -0.583 2.506", "O -3.166 0.454 0.045", "H -2.268 1.827 -0.436", "H 1.339 4.242 -0.901", "H -0.032 1.537 3.649", "H 2.935 1.311 2.184", "H 1.109 -3.256 -1.167", "H -2.048 -0.545 -0.834", "H 2.997 -0.123 -3.640", "H -0.744 -0.675 -3.339", "H -1.881 -1.758 1.537", "H -2.144 -2.924 0.466", "H 2.350 -0.990 -0.740", "H 3.232 -0.466 0.687", "H 3.613 -1.902 0.138", "H -3.066 -0.850 3.211", "H -1.713 -0.109 2.941", "H -3.058 0.180 0.985", "H -4.119 0.450 -0.137"], "intermediate 2": ["O -1.749 2.436 -0.896", "Si -0.135 2.384 -0.783", "O 0.467 3.877 -1.027", "O 0.313 1.801 0.673", "Si 0.779 0.642 1.702", "O -0.087 0.745 3.086", "O 2.398 0.694 1.934", "O 0.475 -0.831 1.121", "Si -0.072 -1.722 -0.139", "O -1.144 -1.036 -1.166", "O 0.479 -3.244 -0.375", "O 1.313 -1.010 -1.263", "Si 1.092 0.065 -2.536", "O 2.522 0.265 -3.276", "O 0.123 -0.601 -3.651", "O 0.556 1.466 -1.936", "O -1.364 -2.431 1.006", "O 3.503 -1.005 -0.029", "O -2.459 -0.625 2.511", "O -3.162 0.307 -0.005", "H -2.297 1.686 -0.550", "H 0.092 4.623 -0.535", "H -0.110 1.569 3.597", "H 2.837 1.526 2.171", "H -1.992 -0.671 -0.808", "H 1.174 -3.357 -1.041", "H 3.131 0.959 -2.981", "H -0.718 -0.942 -3.299", "H -1.834 -1.783 1.635", "H -2.023 -3.046 0.644", "H 2.264 -1.035 -0.819", "H 4.249 -0.652 -0.539", "H 3.345 -0.362 0.698", "H -3.052 -0.902 3.227", "H -1.734 -0.105 2.924", "H -3.076 0.074 0.947", "H -4.104 0.244 -0.222"], "saddle 3": ["O -1.531 2.570 -1.035", "Si 0.071 2.383 -0.911", "O 0.673 3.876 -1.164", "O 0.502 1.827 0.557", "Si 0.655 0.744 1.751", "O -0.400 1.072 2.960", "O 2.171 0.717 2.323", "O 0.221 -0.728 1.225", "Si -0.353 -1.751 0.115", "O 0.292 -3.226 -0.062", "O -1.229 -1.139 -1.107", "O 1.387 -1.066 -1.135", "Si 1.205 -0.110 -2.477", "O 2.619 0.037 -3.268", "O 0.200 -0.859 -3.513", "O 0.670 1.352 -2.023", "O -1.662 -2.312 1.205", "O 3.540 -0.690 0.383", "O -2.725 -0.342 2.387", "O -3.133 0.532 -0.246", "H -2.141 1.852 -0.730", "H 1.630 3.988 -1.258", "H -0.441 1.957 3.353", "H 2.828 0.280 1.730", "H 1.030 -3.315 -0.684", "H -2.019 -0.577 -0.876", "H 3.201 0.787 -3.071", "H -0.623 -1.164 -3.089", "H -2.151 -1.573 1.754", "H -2.305 -2.975 0.897", "H 2.233 -0.980 -0.606", "H 3.944 -1.514 0.701", "H 4.251 -0.223 -0.086", "H -3.374 -0.497 3.091", "H -2.005 0.211 2.773", "H -3.186 0.344 0.718", "H -4.043 0.511 -0.581"], "the products' complex": ["O 3.428 0.873 -2.384", "Si 1.940 0.742 -1.746", "O 0.838 1.704 -2.512", "O 2.088 1.158 -0.193", "Si 1.592 1.968 1.128", "O 2.936 2.656 1.735", "O 0.499 3.115 0.764", "O 0.956 0.907 2.182", "Si 0.056 -0.376 2.578", "O -0.065 -0.295 4.201", "O 0.745 -1.789 2.092", "O 0.517 -3.061 -2.919", "Si 0.372 -2.032 -1.664", "O -1.153 -1.426 -1.529", "O 0.781 -2.917 -0.374", "O 1.338 -0.745 -1.897", "O -1.673 1.067 -1.954", "O -1.974 1.957 0.409", "O -1.371 -0.276 1.804", "O -2.582 -2.311 0.556", "H 3.575 0.640 -3.314", "H 1.023 2.650 -2.624", "H 2.877 3.177 2.550", "H -0.436 2.826 0.632", "H -0.583 -0.963 4.674", "H -1.541 0.063 -1.815", "H -1.750 -1.805 -0.828", "H 0.765 -2.510 0.526", "H 0.338 -2.746 -3.817", "H -1.857 1.466 -1.018", "H -0.774 1.413 -2.241", "H -1.881 1.153 0.984", "H -2.807 2.389 0.657", "H -1.826 -1.072 1.419", "H 1.526 -2.118 2.565", "H -2.367 -3.213 0.847", "H -3.552 -2.270 0.524"], "saddle 4": ["O -2.192 1.837 -3.006", "Si -1.506 0.785 -1.974", "O -2.309 -0.601 -2.187", "O -1.627 1.299 -0.430", "Si -1.083 1.396 1.092", "O -2.304 1.124 2.140", "O -0.315 2.830 1.324", "O 0.032 0.289 1.420", "Si 1.143 -0.860 1.069", "O 0.714 -2.066 0.027", "O 2.594 -0.878 1.834", "O 1.833 0.242 -0.307", "Si 1.602 0.228 -1.944", "O 2.558 1.325 -2.659", "O 1.913 -1.327 -2.340", "O 0.087 0.644 -2.313", "O -2.013 -2.433 -0.237", "O 2.311 2.384 0.713", "O 0.435 -1.829 2.489", "O -2.118 -1.776 2.462", "H -1.760 2.685 -3.186", "H -2.247 -1.306 -1.487", "H -3.170 1.540 2.012", "H -0.755 3.669 1.116", "H 1.128 -2.095 -0.860", "H 3.344 -0.513 1.343", "H 3.522 1.234 -2.611", "H 1.702 -1.673 -3.222", "H -1.029 -2.460 -0.182", "H -2.290 -3.327 -0.489", "H 2.117 1.305 0.155", "H 2.737 3.013 0.105", "H 1.422 2.760 0.946", "H 0.762 -2.733 2.630", "H -0.600 -1.840 2.535", "H -2.276 -2.042 1.525", "H -2.362 -0.829 2.497"]}, "run_times": ["search by a learned potential (OrbMol-v2) plus a model of solvation (37 atoms): 823 s on 32 vCPUs (AMD EPYC).", "convergence of saddles, with the descents to their ends, by B3LYP-D4 in C-PCM water, in PySCF, 6 runs (37 atoms): 1,140 to 2,404 s each on 16 vCPUs (AMD EPYC).", "relaxation of the lowest candidates by B3LYP-D4 in C-PCM water, in PySCF, 7 runs (24 to 37 atoms): 78 to 1,223 s each on 16 vCPUs (AMD EPYC).", "vibrations by B3LYP-D4 in C-PCM water, in PySCF, 18 runs (24 to 37 atoms): 601 to 1,646 s each on 32 vCPUs (AMD EPYC, Intel Xeon).", "def2-TZVPD single points in PySCF, in four functionals in SMD water, and in ωB97M-V also in C-PCM and a vacuum, 10 runs (37 atoms): 1,044 to 1,538 s each on 16 vCPUs (AMD EPYC, Intel Xeon).", "search by a learned potential (OrbMol-v2) plus a model of solvation, 3 runs (13 to 27 atoms): 310 to 492 s each on 16 vCPUs (AMD EPYC, Intel Xeon).", "relaxation of the lowest candidates by B3LYP-D4 in C-PCM water, in PySCF, 2 runs (3 to 13 atoms): 17 to 107 s each on 4 vCPUs (AMD EPYC).", "vibrations by B3LYP-D4 in C-PCM water, in PySCF, 2 runs (3 to 13 atoms): 7 to 149 s each on 4 vCPUs (AMD EPYC, Intel Xeon).", "search by a learned potential (OrbMol-v2) plus a model of solvation (3 atoms): 10 s on 4 vCPUs (AMD EPYC).", "def2-TZVPD single points in PySCF, in four functionals in SMD water, and in ωB97M-V also in C-PCM and a vacuum, 2 runs (24 to 27 atoms): 772 to 920 s each on 8 vCPUs (AMD EPYC).", "def2-TZVPD single points in PySCF, in four functionals in SMD water, and in ωB97M-V also in C-PCM and a vacuum, 2 runs (3 to 13 atoms): 18 to 98 s each on 4 vCPUs (AMD EPYC)."]}